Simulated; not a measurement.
{"formula": "Sr2Mg(BO3)2", "space_group": "R-3m", "property": "dielectric response", "method": {"name": "r²SCAN perturbation theory, at 0 K", "program": "dft", "known_error": "In our tests against measurements, in r²SCAN, electronic permittivities of main-group and closed-shell compounds were typically 4% too high (65 crystals)."}, "notes": ["The indices and the reflectance, at normal incidence, hold well below the gap and above the vibrations, and the polarisability is by Clausius and Mossotti's relation. A single permittivity is a mean over directions, and the single index and the reflectance follow from the mean electronic permittivity. The principal indices are listed lowest first, and the birefringence is their spread.", "Tensors have x along a and y in the plane of a and b, and a Born tensor is that of the atom at its site's listed position, with a row for each direction of the field.", "The listed frequencies are harmonic, at Γ and transverse, with each degenerate set given once, and a negative one is imaginary. Stability away from Γ wasn't calculated.", "The remaining notes are on the crystal's structure and ground state.", "The gap in r²SCAN is typically 20 to 30% too narrow, by our tests."], "caution": "The crystal's structure or ground state is in some doubt; see the notes after the results.", "structure": {"cell": {"a": 5.189, "c": 15.957}, "sites": [["Sr", "6c", 0, 0, 0.2207], ["Mg", "3a", 0, 0, 0], ["B", "6c", 0, 0, 0.4145], ["O", "18h", 0.1534, 0.8466, 0.5858]], "relaxed_in": "r²SCAN", "starting_structure": "a calculated one from the Open Quantum Materials Database"}, "values": {"static_permittivity": null, "electronic_permittivity": 3.05, "ionic_permittivity": null, "refractive_index": 1.75, "principal_refractive_indices": [1.68, 1.777, 1.777], "birefringence": 0.097, "reflectance_below_the_gap": 0.074, "electronic_polarisability_Å3_per_formula_unit": 12.0, "static_permittivity_tensor": null, "electronic_permittivity_tensor": [[3.16, 0, 0], [0, 3.16, 0], [0, 0, 2.82]], "born_charges_e": [{"site": "Sr", "mean": 2.55, "tensor": [[2.68, 0, 0], [0, 2.68, 0], [0, 0, 2.27]]}, {"site": "Mg", "mean": 2.22, "tensor": [[2.23, 0, 0], [0, 2.23, 0], [0, 0, 2.21]]}, {"site": "B", "mean": 1.91, "tensor": [[2.54, 0, 0], [0, 2.54, 0], [0, 0, 0.63]]}, {"site": "O", "mean": -1.85, "tensor": [[-2.3, 0.33, 0.01], [0.33, -1.92, -0.01], [-0.06, 0.03, -1.34]]}], "infrared_active_frequencies_cm-1": [140, 176, 277, 361, 382, 605, 737, 961, 1271], "permittivity_that_each_adds": null, "other_optical_frequencies_cm-1": [-55, 113, 157, 172, 225, 274, 344, 595, 798, 970, 1238], "highest_polar_longitudinal_frequency_cm-1": 1384}, "ground_state": {"method": "r²SCAN", "program": "dft", "energy_above_hull_meV_per_atom": 14, "magnetic_order": "none"}, "notes_on_the_results": {"notes": ["The static permittivity is too unsure to count as a result. A vibration at Γ is imaginary, at 55i cm⁻¹, so in r²SCAN the crystal would distort, unless zero-point motion or heat holds it. The ions' response holds only at a minimum. Moving the atoms along the vibration at 55i cm⁻¹ would lower the space group to C2/m, or further, depending on how its components are combined. As calculated, the static permittivity would be 11.0 in the plane of a and b and 11.9 along c, with a mean of 11.3.", "The lowest optical vibration's kinetic energy is 77% O and 16% Sr, and the highest one's 75% B and 25% O.", "The structure's symmetry forbids piezoelectricity.", "The remaining notes are on the crystal's structure and ground state.", "The crystal lies 14 meV per atom above another structure of this formula, a measured one (COD 2215221) in space group C2/m."]}, "run_times": {"this_property": ["r²SCAN DFPT Γ-point phonons, permittivity and Born charges with their ground state (11 atoms, 108 k-points, further k-points of its own for the field's response): 19 s on 16 vCPUs (Intel Xeon)."]}}